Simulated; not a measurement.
{"formula": "In2Se5", "space_group": "Cc", "property": "second-order optical susceptibility", "method": {"name": "r²SCAN perturbation theory to third order, for the electrons at low frequency with the ions held, on the structure from r²SCAN+rVV10", "program": "The DFT code, with our own scripts for the figures over directions", "known_error": "In our tests on CdTe, ZnGeP₂, GaAs and ZnO, whose gaps in r²SCAN are under 1.5 eV, the largest entries were 1.2, 1.2, 1.35 and 3.2 times those measured with infrared light (ZnO's by Zu et al., arXiv:2304.14532), and a smaller entry was far rougher."}, "notes": ["The response has local fields but no excitons, and keeps r²SCAN's own gap, which is about 1.4 eV on its k-mesh, though a mesh can miss the band edges.", "d is half of χ⁽²⁾, in Voigt's notation with x along a, y along b and z normal to both. Symmetry, and Kleinman's at low frequency, gives the entries that aren't listed, and all change sign in the inverted crystal.", "A powder's d is Kurtz and Perry's root mean square over orientations, which ignores phase matching. The largest d is a size, without its sign.", "The remaining notes are on the crystal's structure and ground state.", "The gap in r²SCAN+rVV10 is typically 20 to 30% too narrow, by our tests."], "values": {"powder_d_pm_per_V": 38.3, "largest_d_with_pump_and_harmonic_polarised_alike_pm_per_V": 91.9, "light_polarised_for_that_d": "at θ = 88° from z and φ = 180° from x", "d_pm_per_V": {"d11": -91.7, "d13": 7.49, "d33": 6.71, "d31": 3.74, "d32": 1.67, "d12": 1.37}, "refractive_indices_for_light_polarised": {"along b": 2.71, "at θ = 17° from z and φ = 180° from x": 2.766, "at θ = 73° from z and φ = 0° from x": 2.853}, "miller_ratio_pm_per_V": 0.127}, "structure": {"cell": {"a": 4.091, "b": 15.516, "c": 12.247, "beta": 93.76}, "sites": [["In", "4a", 0, -0.0025, 0], ["In", "4a", 0.0418, 0.3797, 0.1914], ["Se", "4a", 0.0438, 0.0156, 0.7234], ["Se", "4a", 0.0786, 0.311, 0.6002], ["Se", "4a", 0.405, 0.3442, 0.4496], ["Se", "4a", 0.4629, 0.2765, 0.7476], ["Se", "4a", 0.4907, 0.1058, 0.4704]], "relaxed_in": "r²SCAN+rVV10", "starting_structure": "a guess, made by putting other elements into another crystal's structure, and relaxing or resizing it with learned potentials"}, "ground_state": {"method": "r²SCAN+rVV10", "program": "dft", "energy_above_hull_meV_per_atom": 19, "magnetic_order": "none"}, "notes_on_the_results": {"notes": ["Miller's ratio is the powder's d over the cube of the mean linear susceptibility. The run bounds its own numerical error at 0.16 pm/V in an entry of d.", "The remaining notes are on the crystal's structure and ground state.", "An estimate puts this formula's other structure higher. It rests on a stored DFT result in the DFT code's r²SCAN, shifted by a fit to the scale of the DFT code's r²SCAN+rVV10. Only the shift depends on a structure that a learned potential relaxed."]}, "run_times": {"this_property": ["r²SCAN DFPT Raman tensors and χ⁽²⁾ with their ground state (14 atoms, 24 k-points, 192-point k-mesh for the density and further k-points of its own for the field's response): 12 min on 16 vCPUs (AMD EPYC)."]}}